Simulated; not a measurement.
{"formula": "Mo8P5", "space_group": "Pm", "property": "optical response and colour of a metal", "method": {"name": "r²SCAN", "program": "dft", "known_error": "In our tests on 21 metals, its reflectance near 633 nm missed the measured one by 4 percentage points in the median, but by 19 to 28 in copper, TiN and AuAl₂, and in an earlier test by 38 in VN."}, "notes": ["The spectrum is that of independent particles, without local fields or spin–orbit coupling. The free electrons' damping isn't calculated, but taken as 0.1 eV. The transitions between bands are smeared by 0.1 eV, and their lifetimes, which would smooth peaks and dips, are left out.", "A reflectance is a flat surface's at normal incidence, and the colour is that of its mirror reflection in daylight. They and ε are means over polarisations. The film is free-standing and has that mean ε, and the sunlight is AM1.5G. The sphere is far smaller than the wavelength, and a value for a range is a mean over photon energy.", "The lowest plasmon is taken as the first energy at which ε₁ rises through zero with an ε₂ under 2, or under 5 if that zero is sharp. The strongest peak of energy loss can lie far higher. Over 8 eV ε₁ often grazes zero, so the plasmon can be many eV wide, and another zero could have counted. Its energy hasn't been tested against measurement."], "values": {"unscreened_plasma_energy_of_free_electrons_eV": 2.93, "least_unscreened_plasma_energy_over_polarisations_eV": 1.72, "polarisation_of_plasmon_and_onset": "in the direction in which the crystal conducts best", "lowest_plasmon_eV": 23.62, "interband_onset_eV": null, "reflectance_percent": {"450 nm": 54, "550 nm": 52, "633 nm": 55, "650 nm": 55}, "permittivity_at_633_nm": {"ε1": 4.1, "ε2": 25}, "interband_ε2": {"0.5 eV": 88, "0.75 eV": 62, "1 eV": 46, "1.25 eV": 39, "1.5 eV": 32, "2 eV": 24, "3 eV": 21, "5 eV": 11}, "colour_CIELAB": {"L*": 78, "a*": 1, "b*": -1, "C*": 1}, "sunlight_absorbed_by_an_opaque_piece_percent": 41, "daylight_through_a_10_nm_film_percent": 19, "width_of_hyperbolic_range_eV": 0.0, "absorption_of_a_small_sphere_in_water_um2_per_um3": {"400 to 700 nm": 10, "700 to 1350 nm": 4.0}, "mean_interband_ε2_from_800_to_2500_nm": 50}, "structure": {"cell": {"a": 6.537, "b": 3.204, "c": 9.412, "beta": 109.51}, "sites": [["Mo", "1a", 0, 0, 0], ["Mo", "1a", 0.008, 0, 0.3215], ["Mo", "1a", 0.2142, 0, 0.7545], ["Mo", "1a", 0.4451, 0, 0.5316], ["Mo", "1a", 0.568, 0, 0.0589], ["Mo", "1b", 0.3394, 0.5, 0.2499], ["Mo", "1b", 0.6071, 0.5, 0.8029], ["Mo", "1b", 0.8177, 0.5, 0.5324], ["P", "1a", 0.6337, 0, 0.3262], ["P", "1a", 0.8337, 0, 0.733], ["P", "1b", 0.187, 0.5, 0.5397], ["P", "1b", 0.2727, 0.5, 0.9595], ["P", "1b", 0.8628, 0.5, 0.127]], "relaxed_in": "r²SCAN", "starting_structure": "a measured one from the Crystallography Open Database"}, "ground_state": {"method": "r²SCAN", "program": "dft", "energy_above_hull_meV_per_atom": 31, "magnetic_order": "none"}, "notes_on_the_results": {"notes": ["The free electrons' plasma energy is 2.93 eV (4.4 along b, 1.8 perpendicular to the bc plane and 1.7 along c). The plasmon is given for light polarised in the direction in which the crystal conducts best. That polarisation's ε₁ first rises through zero at 1.42 eV, but with an ε₂ of 31 that is too damped to count as a plasmon. The lowest zero that is sharp, or has little loss, is the plasmon at 23.62 eV.", "For light polarised in the direction in which the crystal conducts best, the ε₂ of the transitions between bands is already over 1 at 0.3 eV, the lowest energy that is looked at, so no onset is given. A clear window, in which it stays under 1 just above the plasmon, is looked for only where the plasmon lies under 5 eV.", "The absorption of a small sphere of it in water has no strong, clear peak between 0.5 and 5 eV, but rises to 44 μm² per μm³ by 5 eV. The sphere's plasmon needs ε₁ near −3.5 and a small ε₂.", "From 0.3 eV, the lowest energy that is looked at, to 1.41 eV, ε₁ is negative for one polarisation and positive for another, and that is the widest of several such stretches. But to count as hyperbolic it has to be larger in size than ε₂ in both, and no such range is 0.05 eV wide. Within that stretch it comes nearest at 0.32 eV, where ε is −93 + 128i along b and 64 + 96i at 7° from a."]}, "run_times": {"this_property": ["r²SCAN single point with independent-particle optics (13 atoms, 336 k-points, 98 empty bands): 31 min on 16 vCPUs (AMD EPYC)."]}}